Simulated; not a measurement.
{"material": "amorphous Sr₀.₈B₀.₂O₁.₁ on GaN", "family": "amorphous insulators on GaN and silicon carbide", "design": {"channel": "GaN", "host": "Sr", "guest": "B", "share": 0.2, "nitrogen": 0}, "what": "one cell of amorphous Sr₀.₈B₀.₂O₁.₁", "formula": "Sr40B10O55", "method": "Quenched from the melt with the learned potential PET-MAD, which also gave the vibrations, and relaxed with its cell in r²SCAN (our DFT code). The gap with vibrations is from one snapshot, so its difference from the gap at rest is noisy. A gap is at Γ. It passes over one filled level for every 20 anions, and up to as many empty ones that are spread over fewer than ten atoms. Our DFT code is version 0.2.0, and VASP is version 6.6.1, in our patched build r10. PET-MAD gives forces in two ways, as the gradient of its energy and by a quicker direct prediction, which needn't agree with it. This cell was quenched with the gradient, and the glasses in the method's own check against measurements with the direct forces. The optical permittivity is from r²SCAN in VASP.", "check_against_measurements": {"summary": "Barriers for holes were compared with 18 photoemission values from three groups, mostly of simple oxides on GaN. A change of insulator within one group's values was 0.63 eV off, against 1.03 eV for predicting no change, but among the metal oxides alone it was hardly better than predicting no change. Barriers for electrons failed the same check (1.6 eV off, no better than no change), and oxynitrides, the interface's own dipole and the other properties are unchecked.", "properties": {"barrier for holes": {"bar": "missed, with an error in a change of 0.63 eV, where 0.5 was allowed and predicting no change gives 1.03", "least_change_taken_as_resolved": "0.65 eV"}}, "failed": {"barrier for electrons": "an error in a change of 1.63 eV, against a bar of 0.50 and 1.60 for predicting no change"}}, "known_limit": "Against 12 measured cases on GaN and SiC, ten of this method's conduction edges were within about 0.8 eV, as often high as low. MgO's was about 3 eV too low, and that of an oxide of Al and Ti 1.5 eV too high. So a change in the barrier for electrons between insulators was no better than predicting none.", "caveats": ["By our own rule, a cell is partly crystallised if its cations' strongest Bragg peak is over half a perfect crystal's. Glassy ones have 0.15 to 0.4 of it, and some lie between.", "The hybrid's gaps of these glasses can miss those of real films by about 2 eV either way. Silica's is 9.9 eV against a measured 8.9 (Afanas'ev and Stesmans, 2000), and MgO's barriers on GaN are 2.3 eV for holes and 0.1 for electrons, against a measured 1.2 and 2.8 (Supardan and colleagues, 2019)."], "quench_ps": 13.8, "partly_crystallised": false, "density_g_cm3": 3.996, "optical_permittivity_zz": 3.033, "gap_ev": {"r2scan": 2.843, "hse06": 3.751, "dielectric_dependent_pbe0": 5.137, "dielectric_dependent_pbe0_with_vibrations": 4.866}, "cations": {"B": {"anions_around": 3.0, "median_bond_angstrom": 1.384}, "Sr": {"anions_around": 5.675, "median_bond_angstrom": 2.535}}, "largest_force_left_ev_angstrom": 0.052, "structure_from_learned_potential": {"lattice_angstrom": [[12.318, 0.0, 0.0], [0.0, 12.318, 0.0], [0.0, 0.0, 12.318]], "sites_fractional": [["B", 0.0373, 0.5813, 0.5859], ["O", 0.6126, 0.8399, 0.0567], ["O", 0.5848, 0.623, 0.9194], ["B", 0.9651, 0.8356, 0.5379], ["Sr", 0.9465, 0.1049, 0.9128], ["O", 0.2935, 0.427, 0.3836], ["O", 0.9082, 0.2985, 0.862], ["Sr", 0.8221, 0.6396, 0.6489], ["O", 0.0805, 0.1669, 0.5128], ["O", 0.9867, 0.8502, 0.4296], ["O", 0.3159, 0.61, 0.0498], ["O", 0.6067, 0.1952, 0.9117], ["O", 0.8027, 0.9788, 0.9191], ["O", 0.4922, 0.139, 0.4926], ["Sr", 0.6673, 0.1924, 0.4159], ["B", 0.4473, 0.7707, 0.3649], ["Sr", 0.7151, 0.4067, 0.1705], ["Sr", 0.189, 0.7737, 0.4571], ["B", 0.8105, 0.024, 0.2976], ["Sr", 0.469, 0.1937, 0.1002], ["O", 0.5312, 0.5035, 0.2128], ["B", 0.8749, 0.33, 0.9662], ["Sr", 0.1583, 0.7092, 0.7432], ["Sr", 0.9038, 0.0583, 0.5196], ["Sr", 0.2632, 0.1775, 0.4087], ["Sr", 0.049, 0.4649, 0.8567], ["O", 0.4101, 0.5136, 0.6836], ["Sr", 0.0306, 0.9402, 0.2407], ["O", 0.8608, 0.8468, 0.5814], ["O", 0.5453, 0.877, 0.6873], ["O", 0.0251, 0.3528, 0.508], ["O", 0.8153, 0.7199, 0.8364], ["Sr", 0.4501, 0.694, 0.6175], ["Sr", 0.35, 0.9619, 0.2559], ["O", 0.5216, 0.0016, 0.1142], ["Sr", 0.1906, 0.9969, 0.0018], ["O", 0.1563, 0.6085, 0.936], ["O", 0.6292, 0.2351, 0.2057], ["O", 0.8052, 0.2176, 0.5619], ["Sr", 0.4045, 0.9631, 0.5546], ["B", 0.5407, 0.925, 0.0351], ["O", 0.0851, 0.2684, 0.3458], ["B", 0.2651, 0.6325, 0.9521], ["Sr", 0.7446, 0.529, 0.872], ["Sr", 0.9273, 0.8795, 0.7777], ["Sr", 0.6266, 0.8858, 0.2569], ["O", 0.3412, 0.055, 0.7427], ["Sr", 0.3461, 0.87, 0.8175], ["O", 0.3974, 0.6908, 0.424], ["O", 0.8488, 0.2503, 0.0414], ["Sr", 0.9017, 0.6813, 0.3228], ["Sr", 0.5091, 0.6627, 0.0905], ["Sr", 0.7363, 0.2652, 0.7383], ["Sr", 0.0996, 0.4793, 0.3728], ["O", 0.4965, 0.8596, 0.4135], ["O", 0.0441, 0.0802, 0.0799], ["O", 0.3572, 0.1638, 0.2438], ["O", 0.1361, 0.893, 0.8439], ["O", 0.7202, 0.7443, 0.3386], ["O", 0.6195, 0.3841, 0.4432], ["O", 0.9811, 0.0668, 0.7183], ["O", 0.2542, 0.9751, 0.4297], ["O", 0.8735, 0.4373, 0.9937], ["O", 0.6373, 0.6411, 0.5677], ["O", 0.4437, 0.3014, 0.924], ["O", 0.4476, 0.7669, 0.2526], ["O", 0.0486, 0.8224, 0.6117], ["Sr", 0.9806, 0.2162, 0.1915], ["Sr", 0.8202, 0.8299, 0.0449], ["O", 0.8198, 0.4911, 0.3075], ["Sr", 0.2652, 0.4368, 0.5848], ["Sr", 0.5797, 0.4428, 0.6234], ["Sr", 0.3313, 0.2471, 0.7663], ["O", 0.1446, 0.5919, 0.5557], ["Sr", 0.3343, 0.5797, 0.2689], ["Sr", 0.4394, 0.5062, 0.8726], ["O", 0.291, 0.8161, 0.6384], ["O", 0.5368, 0.2248, 0.6644], ["O", 0.2047, 0.8922, 0.1515], ["O", 0.9562, 0.5833, 0.5079], ["O", 0.1655, 0.345, 0.7552], ["O", 0.9583, 0.7801, 0.1594], ["O", 0.7708, 0.4505, 0.6863], ["B", 0.4685, 0.2108, 0.5749], ["Sr", 0.6362, 0.7971, 0.8482], ["O", 0.7393, 0.0043, 0.3827], ["O", 0.7953, 0.9802, 0.1954], ["Sr", 0.5407, 0.0555, 0.7778], ["O", 0.3232, 0.6781, 0.8679], ["Sr", 0.6333, 0.577, 0.3732], ["O", 0.15, 0.6458, 0.2943], ["Sr", 0.0072, 0.2593, 0.6794], ["Sr", 0.6755, 0.8329, 0.5119], ["Sr", 0.1572, 0.9921, 0.6585], ["B", 0.5525, 0.293, 0.8953], ["O", 0.0123, 0.5737, 0.6956], ["O", 0.6056, 0.3803, 0.8506], ["O", 0.4946, 0.9332, 0.9341], ["O", 0.8991, 0.0904, 0.3161], ["B", 0.0597, 0.2607, 0.4542], ["Sr", 0.1311, 0.7133, 0.1174], ["O", 0.3714, 0.2669, 0.5703], ["Sr", 0.4644, 0.3424, 0.3293], ["Sr", 0.831, 0.4083, 0.4903], ["Sr", 0.7123, 0.1066, 0.063]]}, "structure_after_r2scan": {"lattice_angstrom": [[12.461, -0.204, 0.036], [-0.204, 12.471, -0.069], [0.036, -0.069, 12.017]], "sites_fractional": [["B", 0.0383, 0.5787, 0.5855], ["O", 0.6124, 0.8404, 0.0567], ["O", 0.5831, 0.6285, 0.9119], ["B", 0.9669, 0.8351, 0.5388], ["Sr", 0.9385, 0.1073, 0.9119], ["O", 0.2944, 0.4282, 0.3797], ["O", 0.906, 0.298, 0.8613], ["Sr", 0.8266, 0.6423, 0.6491], ["O", 0.0785, 0.169, 0.507], ["O", 0.9896, 0.8504, 0.4286], ["O", 0.3225, 0.6036, 0.0461], ["O", 0.6073, 0.2017, 0.913], ["O", 0.798, 0.9767, 0.9172], ["O", 0.4835, 0.1431, 0.4838], ["Sr", 0.6639, 0.1923, 0.419], ["B", 0.4448, 0.7686, 0.3659], ["Sr", 0.716, 0.4021, 0.1682], ["Sr", 0.1892, 0.7701, 0.4557], ["B", 0.8104, 0.0241, 0.3003], ["Sr", 0.4698, 0.1871, 0.098], ["O", 0.5346, 0.5025, 0.2119], ["B", 0.8701, 0.3296, 0.9674], ["Sr", 0.1584, 0.7077, 0.7453], ["Sr", 0.9023, 0.0579, 0.5239], ["Sr", 0.259, 0.1731, 0.4043], ["Sr", 0.0476, 0.4637, 0.8581], ["O", 0.4101, 0.5126, 0.6828], ["Sr", 0.0329, 0.9429, 0.2421], ["O", 0.8636, 0.847, 0.5833], ["O", 0.5469, 0.8832, 0.6847], ["O", 0.0267, 0.3524, 0.5071], ["O", 0.8169, 0.7234, 0.8412], ["Sr", 0.4484, 0.6941, 0.6204], ["Sr", 0.3502, 0.9589, 0.2533], ["O", 0.5264, 0.9993, 0.1197], ["Sr", 0.1896, 0.0074, 0.9974], ["O", 0.1602, 0.6054, 0.937], ["O", 0.6257, 0.2332, 0.21], ["O", 0.8094, 0.2183, 0.5663], ["Sr", 0.4068, 0.9629, 0.5539], ["B", 0.5435, 0.924, 0.0371], ["O", 0.0886, 0.2724, 0.3395], ["B", 0.269, 0.6291, 0.9499], ["Sr", 0.7419, 0.5362, 0.8755], ["Sr", 0.9351, 0.8768, 0.7834], ["Sr", 0.6262, 0.8847, 0.2605], ["O", 0.3395, 0.0536, 0.7503], ["Sr", 0.3465, 0.8685, 0.8233], ["O", 0.3909, 0.6904, 0.4247], ["O", 0.8467, 0.2505, 0.045], ["Sr", 0.9024, 0.6817, 0.3204], ["Sr", 0.5157, 0.6621, 0.0917], ["Sr", 0.7346, 0.2743, 0.7404], ["Sr", 0.1019, 0.4802, 0.3693], ["O", 0.4987, 0.8538, 0.4189], ["O", 0.0401, 0.0794, 0.0758], ["O", 0.3457, 0.154, 0.232], ["O", 0.1401, 0.8872, 0.8459], ["O", 0.7216, 0.7436, 0.3328], ["O", 0.621, 0.3831, 0.4453], ["O", 0.9901, 0.063, 0.7206], ["O", 0.2542, 0.9734, 0.4327], ["O", 0.8628, 0.4356, 0.9939], ["O", 0.6385, 0.6455, 0.5728], ["O", 0.4436, 0.2981, 0.9247], ["O", 0.4446, 0.7674, 0.2507], ["O", 0.0475, 0.8163, 0.6139], ["Sr", 0.9791, 0.2134, 0.1916], ["Sr", 0.8186, 0.8314, 0.0488], ["O", 0.8169, 0.4934, 0.3083], ["Sr", 0.2643, 0.4361, 0.5843], ["Sr", 0.5795, 0.4475, 0.6276], ["Sr", 0.3277, 0.2458, 0.7674], ["O", 0.1453, 0.5885, 0.5552], ["Sr", 0.334, 0.5786, 0.2634], ["Sr", 0.4377, 0.5057, 0.876], ["O", 0.2925, 0.8165, 0.6391], ["O", 0.5314, 0.2257, 0.6613], ["O", 0.2031, 0.8983, 0.1465], ["O", 0.9591, 0.5821, 0.5052], ["O", 0.1657, 0.3445, 0.7604], ["O", 0.9611, 0.7828, 0.1572], ["O", 0.7692, 0.4565, 0.6857], ["B", 0.4627, 0.2127, 0.5707], ["Sr", 0.6406, 0.8039, 0.845], ["O", 0.7391, 0.0058, 0.3881], ["O", 0.7921, 0.9822, 0.1951], ["Sr", 0.5369, 0.059, 0.7798], ["O", 0.3247, 0.6777, 0.8635], ["Sr", 0.6401, 0.5745, 0.3735], ["O", 0.1533, 0.6462, 0.289], ["Sr", 0.0108, 0.2549, 0.6794], ["Sr", 0.6766, 0.8329, 0.517], ["Sr", 0.1619, 0.9849, 0.6577], ["B", 0.5516, 0.2957, 0.8964], ["O", 0.0116, 0.5711, 0.6976], ["O", 0.603, 0.3849, 0.8527], ["O", 0.4996, 0.9343, 0.934], ["O", 0.9018, 0.0871, 0.319], ["B", 0.0609, 0.2628, 0.4499], ["Sr", 0.1319, 0.7202, 0.1112], ["O", 0.3671, 0.2668, 0.5687], ["Sr", 0.4646, 0.3451, 0.3301], ["Sr", 0.835, 0.4081, 0.4913], ["Sr", 0.7088, 0.1049, 0.0646]]}, "run_times": ["r²SCAN and HSE06 on the channel's crystal in our DFT code (4 atoms): 11 s on 16 vCPUs (Intel Xeon).", "melt and quench of the insulator on the channel with PET-MAD, 10 runs (282 atoms): 996 to 1,590 s each on 16 vCPUs (AMD EPYC).", "r²SCAN relaxation of the stack in our DFT code, 10 runs (372 atoms): 498 to 1,105 s each on 16 vCPUs (AMD EPYC, Intel Xeon).", "melt, quench and vibrations of the glass with PET-MAD, on its energy's gradient, 6 runs (105 atoms): 4,225 to 4,439 s each on 4 vCPUs (AMD EPYC).", "r²SCAN relaxation of the glass in our DFT code, 6 runs (105 atoms): 137 to 455 s each on 16 vCPUs (AMD EPYC, Intel Xeon).", "levels of the glass in our DFT code, once with HSE06 and twice with dielectric-dependent PBE0, 6 runs (105 atoms): 234 to 678 s each on 16 vCPUs (AMD EPYC, Intel Xeon)."]}